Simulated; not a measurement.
{"formula": "La3WO6Cl3", "space_group": "P6_3/m", "property": "band gap under pressure", "method": {"name": "r²SCAN, from cells of slightly less and more volume with the shape and atoms relaxed, at 0 K", "program": "dft", "known_error": "In our tests of r²SCAN on nine mostly stiff crystals without moments, the gap's dE/d ln V was on average 1.0 eV from the measured one and its dE/dP 7 meV per GPa, though a soft crystal's error per GPa can be many times that."}, "notes": ["The slopes leave out spin–orbit coupling, which can change them.", "The remaining notes are on the crystal's structure and ground state.", "In a wide-gap oxide of Ti, V, Nb, Ta, Mo or W, the gap in r²SCAN is typically 0 to 15% below the measured edge of absorption, by our tests."], "caution": "Some of these results are doubtful; see the notes after them.", "structure": {"cell": {"a": 9.446, "c": 5.447}, "sites": [["La", "6h", 0.4054, 0.0899, 0.25], ["W", "2c", "1/3", "2/3", 0.25], ["O", "12i", 0.1635, 0.5273, 0.0229], ["Cl", "6h", 0.0476, 0.8062, 0.25]], "relaxed_in": "r²SCAN", "starting_structure": "a measured one from the Crystallography Open Database"}, "values": {"gap_slope_with_pressure_meV_per_GPa": -2.0, "gap_slope_with_log_volume_eV": 0.2, "least_direct_gap_slope_with_log_volume_eV": 0.24, "hydrostatic_bulk_modulus_GPa": 98.1}, "ground_state": {"method": "r²SCAN", "program": "dft", "energy_above_hull_meV_per_atom": 0, "band_gap_eV": 3.6, "band_gap_with_spin_orbit_eV": 3.59, "magnetic_order": "none"}, "notes_on_the_results": {"notes": ["With 2% less and more volume (steps of 0.02 in ln V), and the shape and atoms relaxed, the pressure changes by +2.08 and −1.84 GPa, which is a bulk modulus of 98.1 GPa. Each 1% of volume changes a by 0.36% and c by 0.29%.", "The r²SCAN gap changes by −5 meV when squeezed and by +3 meV when stretched, so dE/d ln V is 0.20 eV and dE/dP is −2.0 meV per GPa.", "The least direct gap changes by −5 meV when squeezed and by +4 meV when stretched, so its dE/d ln V is 0.24 eV and its dE/dP is −2.4 meV per GPa.", "A slope of under 1 eV in the volume is within the method's error, so even its sign is unsure."]}, "run_times": {"this_property": ["r²SCAN relaxation in a fixed cell, 5 runs (26 atoms, 112 k-points): from 17 s (2 steps) to 27 s (5 steps) on 16 vCPUs (AMD EPYC), summing to 1.7 min.", "r²SCAN single point with band energies, 3 runs (26 atoms, 45 k-points, bands at 28 k-points): 11 to 13 s each on 16 vCPUs (AMD EPYC), summing to 35 s.", "Together these used 37 vCPU-minutes."]}}